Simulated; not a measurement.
{"formula": "CaZn2TeO6", "space_group": "R3", "property": "effective masses", "method": {"name": "r²SCAN without spin–orbit coupling or phonons, as the bare bands' conductivity masses, averaged over each edge's carriers at 300 K", "program": "The DFT code and BoltzTraP2 26.3.1", "known_error": "We have no test on bands as narrow as its holes', whose masses depend strongly on the functional, and whose real carriers often hop as small polarons, while in our tests the electrons' masses of 12 semiconductors were 8% off HSE06's."}, "notes": ["A carrier's mass is the harmonic mean over directions.", "The distance to the next band is the least at one k-point, among the states within 0.1 eV of the edge.", "Coordinates of k are in the reciprocal axes of the conventional cell.", "The remaining notes are on the crystal's structure and ground state.", "The gap in r²SCAN is typically 20 to 30% too narrow, by our tests."], "structure": {"cell": {"a": 5.33, "c": 14.398}, "sites": [["Ca", "3a", 0, 0, 0], ["Zn", "3a", 0, 0, 0.217], ["Zn", "3a", 0, 0, 0.7251], ["Te", "3a", 0, 0, 0.5113], ["O", "9b", 0.0284, 0.3514, 0.1081], ["O", "9b", 0.0636, 0.6894, 0.2626]], "relaxed_in": "r²SCAN", "starting_structure": "a calculated one from the Alexandria database"}, "values": {"electron_mass_mₑ": 0.35, "electron_masses_by_direction_mₑ": {"in the ab plane": 0.34, "along c": 0.36}, "electron_density_of_states_mass_mₑ": 0.34, "effective_density_of_conduction_states_at_300_K_per_cm3": 5e+18, "conduction_bottom_at": "Γ", "distance_to_the_next_conduction_band_eV": 3.57, "hole_mass_mₑ": 7.1, "hole_masses_by_direction_mₑ": {"in the ab plane": 7.5, "along c": 6.3}, "hole_density_of_states_mass_mₑ": 9.1, "effective_density_of_valence_states_at_300_K_per_cm3": 6.9e+20, "valence_top_at": "near k = (0, 0, 0.5)", "distance_to_the_next_valence_band_eV": 0.0}, "ground_state": {"method": "r²SCAN", "program": "dft", "energy_above_hull_meV_per_atom": 67, "magnetic_order": "none"}, "run_times": {"this_property": ["r²SCAN single point with band energies, 4 runs (10 atoms, 98 k-points): from 8 s (bands at 1 k-point) to 21 s (bands at 78 k-points) on 4 vCPUs (AMD EPYC), summing to 57 s.", "r²SCAN single point with band energies, 3 runs (10 atoms, 98 k-points): from 10 s to 16 s (both of those: bands at 320 k-points) on 16 vCPUs (AMD EPYC), summing to 40 s.", "BoltzTraP2, band interpolation and Boltzmann transport (10 atoms, 4 bands, 470 irreducible k-points): 40 s on 4 vCPUs (AMD EPYC).", "Together these used 17 vCPU-minutes."]}}